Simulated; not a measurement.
{"series": "dissociative adsorption, as the strain changes (reaction: GeH₄(g) → GeH₃* + H*; crystal: Ge; face: (001)-2×1; cover of the other sites: none; at the two atoms of one dimer (bare Ge and bare Ge))", "what_changes": "the strain", "about": "These values are gathered from the members' own records, and the series may have further members that aren't given here. A pair of members is compared in the methods that have both. The methods disagree on it if two put it in opposite orders, each by more than any stated margin, and it's otherwise too close to tell if one is within that margin. Signs are counted likewise. A percentage is null where the mean size is within the margin. Agreement between methods doesn't show that they're right.", "quantities": [{"quantity": "the barrier from the lowest earlier minimum on the surface to the saddle, in eV", "methods_and_checks": ["Plane-wave PAW DFT on slabs in the DFT code, with no zero-point terms. A learned potential proposed the structures, r²SCAN+rVV10 converged them, and any other method is a single point on those. This sort of step missed our check against measurements. Against 3 measured activation energies of hydrides' and HCl's sticking on Si(001) and Ge(001), with zero-point terms added and the lowest of our mechanisms for each, r²SCAN+rVV10 was off by 0.33 eV on average (98% of their mean size), and too low in each. On the same structures the error was 0.26 eV (77%) in HSE06-D3(BJ), 0.21 eV (62%) in rev-vdW-DF2, 0.19 eV (57%) in RPBE. An apparent activation energy of sticking is only a rough measure of the saddle's energy from the gas. RPBE has no dispersion term, so can put a state that dispersion binds, as it does a large adsorbed molecule, far too high. The methods' agreement is therefore also counted without it."], "members": [{"member": "strained by −3.0% in its plane", "r²SCAN+rVV10": 0.71, "HSE06-D3(BJ)": 0.83, "rev-vdW-DF2": 0.79, "RPBE": 0.67}, {"member": "strained by −1.5% in its plane", "r²SCAN+rVV10": 0.65, "HSE06-D3(BJ)": 0.75, "rev-vdW-DF2": 0.7, "RPBE": 0.6}, {"member": "none", "r²SCAN+rVV10": 0.62, "HSE06-D3(BJ)": 0.72, "rev-vdW-DF2": 0.67, "RPBE": 0.56}, {"member": "strained by +1.5% in its plane", "r²SCAN+rVV10": 0.58, "HSE06-D3(BJ)": 0.68, "rev-vdW-DF2": 0.63, "RPBE": 0.51}], "agreement": {"margin": 0.03, "all methods but RPBE": {"on_each_member's_sign": {"agree": 4, "disagree": 0}, "on_each_pair's_order": {"agree": 5, "disagree": 0, "too_close_to_tell": 1}}, "all methods": {"on_each_member's_sign": {"agree": 4, "disagree": 0}, "on_each_pair's_order": {"agree": 5, "disagree": 0, "too_close_to_tell": 1}}, "HSE06-D3(BJ) against r²SCAN+rVV10": {"on_each_member's_sign": {"agree": 4, "disagree": 0}, "on_each_pair's_order": {"agree": 5, "disagree": 0, "too_close_to_tell": 1}, "mean_difference": 0.105, "mean_absolute_difference_as_percent_of_the_mean_size": 16.4, "mean_absolute_difference_in_changes_between_members_as_percent_of_their_mean_size": 14.3}, "rev-vdW-DF2 against r²SCAN+rVV10": {"on_each_member's_sign": {"agree": 4, "disagree": 0}, "on_each_pair's_order": {"agree": 5, "disagree": 0, "too_close_to_tell": 1}, "mean_difference": 0.0575, "mean_absolute_difference_as_percent_of_the_mean_size": 9.0, "mean_absolute_difference_in_changes_between_members_as_percent_of_their_mean_size": 21.4}, "RPBE against r²SCAN+rVV10": {"on_each_member's_sign": {"agree": 4, "disagree": 0}, "on_each_pair's_order": {"agree": 5, "disagree": 0, "too_close_to_tell": 1}, "mean_difference": -0.055, "mean_absolute_difference_as_percent_of_the_mean_size": 8.6, "mean_absolute_difference_in_changes_between_members_as_percent_of_their_mean_size": 23.8}}}, {"quantity": "the largest rise on the whole way from the reactants to the products, any desorption included, in eV", "methods_and_checks": ["Plane-wave PAW DFT on slabs in the DFT code, with no zero-point terms. A learned potential proposed the structures, r²SCAN+rVV10 converged them, and any other method is a single point on those. This sort of step missed our check against measurements. Against 3 measured activation energies of hydrides' and HCl's sticking on Si(001) and Ge(001), with zero-point terms added and the lowest of our mechanisms for each, r²SCAN+rVV10 was off by 0.33 eV on average (98% of their mean size), and too low in each. On the same structures the error was 0.26 eV (77%) in HSE06-D3(BJ), 0.21 eV (62%) in rev-vdW-DF2, 0.19 eV (57%) in RPBE. An apparent activation energy of sticking is only a rough measure of the saddle's energy from the gas. RPBE has no dispersion term, so can put a state that dispersion binds, as it does a large adsorbed molecule, far too high. The methods' agreement is therefore also counted without it."], "members": [{"member": "strained by −3.0% in its plane", "r²SCAN+rVV10": 0.71, "HSE06-D3(BJ)": 0.83, "rev-vdW-DF2": 0.79, "RPBE": 0.83}, {"member": "strained by −1.5% in its plane", "r²SCAN+rVV10": 0.65, "HSE06-D3(BJ)": 0.75, "rev-vdW-DF2": 0.7, "RPBE": 0.79}, {"member": "none", "r²SCAN+rVV10": 0.62, "HSE06-D3(BJ)": 0.72, "rev-vdW-DF2": 0.67, "RPBE": 0.73}, {"member": "strained by +1.5% in its plane", "r²SCAN+rVV10": 0.58, "HSE06-D3(BJ)": 0.68, "rev-vdW-DF2": 0.63, "RPBE": 0.69}], "agreement": {"margin": 0.03, "all methods but RPBE": {"on_each_member's_sign": {"agree": 4, "disagree": 0}, "on_each_pair's_order": {"agree": 5, "disagree": 0, "too_close_to_tell": 1}}, "all methods": {"on_each_member's_sign": {"agree": 4, "disagree": 0}, "on_each_pair's_order": {"agree": 5, "disagree": 0, "too_close_to_tell": 1}}, "HSE06-D3(BJ) against r²SCAN+rVV10": {"on_each_member's_sign": {"agree": 4, "disagree": 0}, "on_each_pair's_order": {"agree": 5, "disagree": 0, "too_close_to_tell": 1}, "mean_difference": 0.105, "mean_absolute_difference_as_percent_of_the_mean_size": 16.4, "mean_absolute_difference_in_changes_between_members_as_percent_of_their_mean_size": 14.3}, "rev-vdW-DF2 against r²SCAN+rVV10": {"on_each_member's_sign": {"agree": 4, "disagree": 0}, "on_each_pair's_order": {"agree": 5, "disagree": 0, "too_close_to_tell": 1}, "mean_difference": 0.0575, "mean_absolute_difference_as_percent_of_the_mean_size": 9.0, "mean_absolute_difference_in_changes_between_members_as_percent_of_their_mean_size": 21.4}, "RPBE against r²SCAN+rVV10": {"on_each_member's_sign": {"agree": 4, "disagree": 0}, "on_each_pair's_order": {"agree": 5, "disagree": 0, "too_close_to_tell": 1}, "mean_difference": 0.12, "mean_absolute_difference_as_percent_of_the_mean_size": 18.8, "mean_absolute_difference_in_changes_between_members_as_percent_of_their_mean_size": 23.8}}}, {"quantity": "the saddle's energy from the gas, in eV", "methods_and_checks": ["Plane-wave PAW DFT on slabs in the DFT code, with no zero-point terms. A learned potential proposed the structures, r²SCAN+rVV10 converged them, and any other method is a single point on those. This sort of step missed our check against measurements. Against 3 measured activation energies of hydrides' and HCl's sticking on Si(001) and Ge(001), with zero-point terms added and the lowest of our mechanisms for each, r²SCAN+rVV10 was off by 0.33 eV on average (98% of their mean size), and too low in each. On the same structures the error was 0.26 eV (77%) in HSE06-D3(BJ), 0.21 eV (62%) in rev-vdW-DF2, 0.19 eV (57%) in RPBE. An apparent activation energy of sticking is only a rough measure of the saddle's energy from the gas. RPBE has no dispersion term, so can put a state that dispersion binds, as it does a large adsorbed molecule, far too high. The methods' agreement is therefore also counted without it."], "members": [{"member": "strained by −3.0% in its plane", "r²SCAN+rVV10": 0.29, "HSE06-D3(BJ)": 0.28, "rev-vdW-DF2": 0.45, "RPBE": 0.83}, {"member": "strained by −1.5% in its plane", "r²SCAN+rVV10": 0.26, "HSE06-D3(BJ)": 0.25, "rev-vdW-DF2": 0.41, "RPBE": 0.79}, {"member": "none", "r²SCAN+rVV10": 0.22, "HSE06-D3(BJ)": 0.22, "rev-vdW-DF2": 0.36, "RPBE": 0.73}, {"member": "strained by +1.5% in its plane", "r²SCAN+rVV10": 0.18, "HSE06-D3(BJ)": 0.18, "rev-vdW-DF2": 0.32, "RPBE": 0.69}], "agreement": {"margin": 0.03, "all methods but RPBE": {"on_each_member's_sign": {"agree": 4, "disagree": 0}, "on_each_pair's_order": {"agree": 4, "disagree": 0, "too_close_to_tell": 2}}, "all methods": {"on_each_member's_sign": {"agree": 4, "disagree": 0}, "on_each_pair's_order": {"agree": 4, "disagree": 0, "too_close_to_tell": 2}}, "HSE06-D3(BJ) against r²SCAN+rVV10": {"on_each_member's_sign": {"agree": 4, "disagree": 0}, "on_each_pair's_order": {"agree": 4, "disagree": 0, "too_close_to_tell": 2}, "mean_difference": -0.005, "mean_absolute_difference_as_percent_of_the_mean_size": 2.1, "mean_absolute_difference_in_changes_between_members_as_percent_of_their_mean_size": 10.8}, "rev-vdW-DF2 against r²SCAN+rVV10": {"on_each_member's_sign": {"agree": 4, "disagree": 0}, "on_each_pair's_order": {"agree": 5, "disagree": 0, "too_close_to_tell": 1}, "mean_difference": 0.147, "mean_absolute_difference_as_percent_of_the_mean_size": 62.1, "mean_absolute_difference_in_changes_between_members_as_percent_of_their_mean_size": 18.9}, "RPBE against r²SCAN+rVV10": {"on_each_member's_sign": {"agree": 4, "disagree": 0}, "on_each_pair's_order": {"agree": 5, "disagree": 0, "too_close_to_tell": 1}, "mean_difference": 0.522, "mean_absolute_difference_as_percent_of_the_mean_size": 220.0, "mean_absolute_difference_in_changes_between_members_as_percent_of_their_mean_size": 29.7}}}, {"quantity": "the adsorption energy, in eV", "methods_and_checks": ["Plane-wave PAW DFT on slabs in the DFT code, with no zero-point terms. A learned potential proposed the structures, r²SCAN+rVV10 converged them, and any other method is a single point on those. This sort of step missed our check against measurements. Against 3 measured activation energies of hydrides' and HCl's sticking on Si(001) and Ge(001), with zero-point terms added and the lowest of our mechanisms for each, r²SCAN+rVV10 was off by 0.33 eV on average (98% of their mean size), and too low in each. On the same structures the error was 0.26 eV (77%) in HSE06-D3(BJ), 0.21 eV (62%) in rev-vdW-DF2, 0.19 eV (57%) in RPBE. An apparent activation energy of sticking is only a rough measure of the saddle's energy from the gas. RPBE has no dispersion term, so can put a state that dispersion binds, as it does a large adsorbed molecule, far too high. The methods' agreement is therefore also counted without it."], "members": [{"member": "strained by −3.0% in its plane", "r²SCAN+rVV10": -0.42, "HSE06-D3(BJ)": -0.55, "rev-vdW-DF2": -0.34, "RPBE": 0.17}, {"member": "strained by −1.5% in its plane", "r²SCAN+rVV10": -0.39, "HSE06-D3(BJ)": -0.5, "rev-vdW-DF2": -0.3, "RPBE": 0.19}, {"member": "none", "r²SCAN+rVV10": -0.4, "HSE06-D3(BJ)": -0.5, "rev-vdW-DF2": -0.31, "RPBE": 0.17}, {"member": "strained by +1.5% in its plane", "r²SCAN+rVV10": -0.4, "HSE06-D3(BJ)": -0.5, "rev-vdW-DF2": -0.31, "RPBE": 0.17}], "agreement": {"margin": 0.03, "all methods but RPBE": {"on_each_member's_sign": {"agree": 4, "disagree": 0}, "on_each_pair's_order": {"agree": 0, "disagree": 0, "too_close_to_tell": 6}}, "all methods": {"on_each_member's_sign": {"agree": 0, "disagree": 4}, "on_each_pair's_order": {"agree": 0, "disagree": 0, "too_close_to_tell": 6}}, "HSE06-D3(BJ) against r²SCAN+rVV10": {"on_each_member's_sign": {"agree": 4, "disagree": 0}, "on_each_pair's_order": {"agree": 0, "disagree": 0, "too_close_to_tell": 6}, "mean_difference": -0.11, "mean_absolute_difference_as_percent_of_the_mean_size": 27.3, "mean_absolute_difference_in_changes_between_members_as_percent_of_their_mean_size": null}, "rev-vdW-DF2 against r²SCAN+rVV10": {"on_each_member's_sign": {"agree": 4, "disagree": 0}, "on_each_pair's_order": {"agree": 0, "disagree": 0, "too_close_to_tell": 6}, "mean_difference": 0.0875, "mean_absolute_difference_as_percent_of_the_mean_size": 21.7, "mean_absolute_difference_in_changes_between_members_as_percent_of_their_mean_size": null}, "RPBE against r²SCAN+rVV10": {"on_each_member's_sign": {"agree": 0, "disagree": 4}, "on_each_pair's_order": {"agree": 0, "disagree": 0, "too_close_to_tell": 6}, "mean_difference": 0.578, "mean_absolute_difference_as_percent_of_the_mean_size": 143.5, "mean_absolute_difference_in_changes_between_members_as_percent_of_their_mean_size": null}}}, {"quantity": "the reaction energy, in eV", "methods_and_checks": ["Plane-wave PAW DFT on slabs in the DFT code, with no zero-point terms. A learned potential proposed the structures, r²SCAN+rVV10 converged them, and any other method is a single point on those. This sort of step missed our check against measurements. Against 3 measured activation energies of hydrides' and HCl's sticking on Si(001) and Ge(001), with zero-point terms added and the lowest of our mechanisms for each, r²SCAN+rVV10 was off by 0.33 eV on average (98% of their mean size), and too low in each. On the same structures the error was 0.26 eV (77%) in HSE06-D3(BJ), 0.21 eV (62%) in rev-vdW-DF2, 0.19 eV (57%) in RPBE. An apparent activation energy of sticking is only a rough measure of the saddle's energy from the gas. RPBE has no dispersion term, so can put a state that dispersion binds, as it does a large adsorbed molecule, far too high. The methods' agreement is therefore also counted without it."], "members": [{"member": "strained by −3.0% in its plane", "r²SCAN+rVV10": -1.65, "HSE06-D3(BJ)": -1.73, "rev-vdW-DF2": -1.28, "RPBE": -0.9}, {"member": "strained by −1.5% in its plane", "r²SCAN+rVV10": -1.66, "HSE06-D3(BJ)": -1.73, "rev-vdW-DF2": -1.3, "RPBE": -0.93}, {"member": "none", "r²SCAN+rVV10": -1.64, "HSE06-D3(BJ)": -1.69, "rev-vdW-DF2": -1.27, "RPBE": -0.94}, {"member": "strained by +1.5% in its plane", "r²SCAN+rVV10": -1.69, "HSE06-D3(BJ)": -1.74, "rev-vdW-DF2": -1.31, "RPBE": -0.97}], "agreement": {"margin": 0.03, "all methods but RPBE": {"on_each_member's_sign": {"agree": 4, "disagree": 0}, "on_each_pair's_order": {"agree": 1, "disagree": 0, "too_close_to_tell": 5}}, "all methods": {"on_each_member's_sign": {"agree": 4, "disagree": 0}, "on_each_pair's_order": {"agree": 0, "disagree": 1, "too_close_to_tell": 5}}, "HSE06-D3(BJ) against r²SCAN+rVV10": {"on_each_member's_sign": {"agree": 4, "disagree": 0}, "on_each_pair's_order": {"agree": 1, "disagree": 0, "too_close_to_tell": 5}, "mean_difference": -0.0625, "mean_absolute_difference_as_percent_of_the_mean_size": 3.8, "mean_absolute_difference_in_changes_between_members_as_percent_of_their_mean_size": null}, "rev-vdW-DF2 against r²SCAN+rVV10": {"on_each_member's_sign": {"agree": 4, "disagree": 0}, "on_each_pair's_order": {"agree": 1, "disagree": 0, "too_close_to_tell": 5}, "mean_difference": 0.37, "mean_absolute_difference_as_percent_of_the_mean_size": 22.3, "mean_absolute_difference_in_changes_between_members_as_percent_of_their_mean_size": null}, "RPBE against r²SCAN+rVV10": {"on_each_member's_sign": {"agree": 4, "disagree": 0}, "on_each_pair's_order": {"agree": 1, "disagree": 0, "too_close_to_tell": 5}, "mean_difference": 0.725, "mean_absolute_difference_as_percent_of_the_mean_size": 43.7, "mean_absolute_difference_in_changes_between_members_as_percent_of_their_mean_size": null}}}]}